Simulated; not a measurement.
{"formula": "AlZrBr7", "space_group": "Pc", "property": "electric field gradients and quadrupole couplings", "method": {"name": "r²SCAN+rVV10", "program": "dft", "known_error": "In our tests on 74 crystals, 83 quadrupole couplings of various elements lay typically 10% from the measured ones, and within 25% four times in five, though small ones can be far off."}, "notes": ["The gradients are for atoms at rest. Vzz is the tensor's principal value of largest size. A coupling is the size of eQVzz/h, for the isotope's tabulated quadrupole moment Q (Stone, IAEA, INDC(NDS)-0833, 2021). A site's number counts its element's sites in the structure's order.", "The remaining notes are on the crystal's structure and ground state.", "The gap of a halide in r²SCAN+rVV10 is typically 25 to 35% too narrow, by our tests."], "caution": "The crystal's structure or ground state is in some doubt; see the notes after the results.", "values": {"sites": {"Al": {"Vzz_1e21_V_per_m2": -1.74, "asymmetry": 0.52, "isotope": "27Al", "quadrupole_coupling_size_MHz": 6.18, "highest_NQR_line_MHz": 1.77}, "Zr": {"Vzz_1e21_V_per_m2": 5.0, "asymmetry": 0.53, "isotope": "91Zr", "quadrupole_coupling_size_MHz": 21.3, "highest_NQR_line_MHz": 6.09}, "Br1": {"Vzz_1e21_V_per_m2": 28.0, "asymmetry": 0.56, "Vzz_axis": "towards a neighbouring Al", "isotope": "79Br", "quadrupole_coupling_size_MHz": 209, "highest_NQR_line_MHz": 110}, "Br2": {"Vzz_1e21_V_per_m2": 10.6, "asymmetry": 0.15, "Vzz_axis": "towards a neighbouring Zr", "isotope": "79Br", "quadrupole_coupling_size_MHz": 79.1, "highest_NQR_line_MHz": 39.7}, "Br3": {"Vzz_1e21_V_per_m2": -23.1, "asymmetry": 0.75, "Vzz_axis": "at 90° to its shortest bond (to Al)", "isotope": "79Br", "quadrupole_coupling_size_MHz": 173, "highest_NQR_line_MHz": 94.1}, "Br4": {"Vzz_1e21_V_per_m2": 11.2, "asymmetry": 0.22, "Vzz_axis": "towards a neighbouring Zr", "isotope": "79Br", "quadrupole_coupling_size_MHz": 83.9, "highest_NQR_line_MHz": 42.3}, "Br5": {"Vzz_1e21_V_per_m2": 11.5, "asymmetry": 0.2, "Vzz_axis": "towards a neighbouring Zr", "isotope": "79Br", "quadrupole_coupling_size_MHz": 86.1, "highest_NQR_line_MHz": 43.3}, "Br6": {"Vzz_1e21_V_per_m2": 31.4, "asymmetry": 0.04, "Vzz_axis": "towards a neighbouring Al", "isotope": "79Br", "quadrupole_coupling_size_MHz": 235, "highest_NQR_line_MHz": 117}, "Br7": {"Vzz_1e21_V_per_m2": -23.3, "asymmetry": 0.7, "Vzz_axis": "at 89° to its shortest bond (to Al)", "isotope": "79Br", "quadrupole_coupling_size_MHz": 174, "highest_NQR_line_MHz": 93.8}}}, "structure": {"cell": {"a": 6.738, "b": 6.23, "c": 15.301, "beta": 89.45}, "sites": [["Al", "2a", 0, -0.1019, 0], ["Zr", "2a", 0.2096, 0.3102, 0.1502], ["Br", "2a", 0.0161, 0.4753, 0.503], ["Br", "2a", 0.0093, 0.4662, 0.7515], ["Br", "2a", 0.3191, 0.0494, 1.0041], ["Br", "2a", 0.3538, 0.0487, 0.2539], ["Br", "2a", 0.5053, 0.4613, 0.6204], ["Br", "2a", 0.8219, -0.0059, 0.8832], ["Br", "2a", 0.868, 0.0443, 0.1292]], "relaxed_in": "r²SCAN+rVV10", "starting_structure": "a calculated one from the Open Quantum Materials Database"}, "ground_state": {"method": "r²SCAN+rVV10", "program": "dft", "energy_above_hull_meV_per_atom": 34, "magnetic_order": "none"}, "notes_on_the_results": {"notes": ["By Löwdin's projections, Br1's p orbital along the axis of Vzz holds 1.62 electrons, and the two across it 1.87 each on average; Br6's p orbital along the axis of Vzz holds 1.61 electrons, and the two across it 1.89 each on average; Br7's p orbital along the axis of Vzz holds 1.90 electrons, and the two across it 1.71 each on average. These counts move charge from anions to cations, so they compare only between sites with like neighbours, and to about 0.03 electron. In our tests such counts followed large changes of a gradient, but not always those of about 10%.", "The remaining notes are on the crystal's structure and ground state.", "The crystal's relaxation moved far from the starting structure."]}, "run_times": {"this_property": ["r²SCAN+rVV10 single point with electric field gradients (18 atoms, 60 k-points): 28 s on 16 vCPUs (Intel Xeon).", "r²SCAN+rVV10 single point (18 atoms, 60 k-points): 16 s on 16 vCPUs (AMD EPYC).", "Together these used 12 vCPU-minutes."]}}